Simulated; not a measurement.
{"formula": "La3CuSnSe7", "space_group": "P6_3", "property": "Seebeck coefficient against doping and temperature", "of": {"carriers": "holes"}, "method": {"name": "Boltzmann equation at a constant relaxation time, on r²SCAN's bands with spin–orbit coupling and without rVV10", "program": "The DFT code and BoltzTraP2 26.3.1", "known_error": "In our only tests with gaps over 1 eV in r²SCAN, on three oxides and TiCoSb, whose gaps reach 2.2 eV, it fell short of all 14 measured coefficients, typically by a third. Our checks add no k-points between the lines that a note describes, so a value can occasionally be off by several times what they show, above all where many bands cross near an edge, as in a supercell."}, "notes": ["Each mass is that of one parabolic band with as many holes and the same conductivity or Seebeck coefficient.", "The values without an axis are for grains of all orientations side by side.", "While one sign of carrier conducts, the coefficient depends on how the relaxation time changes with energy, and not on its length. The second set of values has scattering in proportion to the density of states, which in doped crystals missed measurements by more, nearly always falling short, and sometimes had the wrong sign.", "The highest power factor is sought among the dopings of 10¹⁷ to 10²¹ per cm³ that give the coefficient the carriers' own sign, and leave the Fermi level within 0.5 eV of the gap.", "Doping only moves the Fermi level in the static crystal's bands, which is crude at 10²¹ per cm³. Phonon drag and polarons are left out, and whether the crystal can be so doped or so heated isn't calculated.", "The remaining notes are on the crystal's structure and ground state.", "r²SCAN+rVV10 puts Cu's and Ag's filled d levels too high, so such a compound's gap is typically 0.6 to 1.1 eV too narrow, and can close."], "structure": {"cell": {"a": 10.719, "c": 6.313}, "sites": [["La", "6c", 0.1372, 0.3561, 0], ["Cu", "2a", 0, 0, 0.4624], ["Sn", "2b", "1/3", "2/3", 0.5805], ["Se", "2b", "1/3", "2/3", 0.1865], ["Se", "6c", 0.0858, 0.5702, 0.7452], ["Se", "6c", 0.099, 0.2532, 0.475]], "relaxed_in": "r²SCAN+rVV10", "starting_structure": "a calculated one from the Materials Project"}, "values": {"net_doping_per_cm3": [1e+18, 1e+19, 1e+20, 1e+21], "seebeck_coefficient_microvolt_per_K": {"300 K": [531, 337, 164, 41], "600 K": [635, 437, 245, 75], "900 K": [685, 488, 292, 106]}, "seebeck_coefficient_with_scattering_by_density_of_states_microvolt_per_K": {"300 K": [445, 252, 94, -8], "600 K": [556, 359, 170, 14], "900 K": [617, 420, 225, 46]}, "seebeck_coefficient_by_axis_microvolt_per_K": {"a": {"300 K": [525, 330, 161, 38], "600 K": [630, 433, 241, 68], "900 K": [678, 481, 284, 95]}, "c": {"300 K": [null, null, null, 51], "600 K": [652, 454, 259, 97], "900 K": [707, 512, 316, 139]}}, "conductivity_over_relaxation_time_1e18_per_ohm_m_s": {"300 K": [0.026, 0.26, 2.4, 15], "600 K": [0.019, 0.19, 1.8, 12], "900 K": [0.013, 0.13, 1.3, 8.8]}, "conductivity_over_relaxation_time_by_axis_1e18_per_ohm_m_s": {"a": {"300 K": [0.032, 0.32, 2.8, 17], "600 K": [0.022, 0.22, 2.1, 13], "900 K": [0.015, 0.15, 1.4, 9.8]}, "c": {"300 K": [null, null, null, 9.7], "600 K": [0.012, 0.12, 1.2, 8.2], "900 K": [0.009, 0.09, 0.87, 6.8]}}, "undoped_seebeck_coefficient_microvolt_per_K": {"900 K": -245}, "undoped_seebeck_coefficient_with_scattering_by_density_of_states_microvolt_per_K": {"900 K": -295}, "undoped_seebeck_coefficient_by_axis_microvolt_per_K": {"a": {"900 K": null}, "c": {"900 K": -642}}, "undoped_conductivity_over_relaxation_time_1e18_per_ohm_m_s": {"900 K": 0.00062}, "undoped_conductivity_over_relaxation_time_by_axis_1e18_per_ohm_m_s": {"a": {"900 K": 0.0005}, "c": {"900 K": 0.00087}}, "undoped_carriers_of_each_sign_per_cm3": {"900 K": 1.8e+16}, "fermi_level_below_the_valence_band_top_eV": {"300 K": [-0.09, -0.03, 0.05, 0.19], "600 K": [-0.25, -0.13, -0.01, 0.16], "900 K": [-0.45, -0.27, -0.09, 0.13]}, "conductivity_mass_in_electron_masses": {"300 K": [1.1, 1.1, 1.2, 1.9], "600 K": [1.5, 1.5, 1.6, 2.4], "900 K": [2.2, 2.2, 2.3, 3.2]}, "seebeck_mass_in_electron_masses": {"300 K": [1.3, 1.4, 1.5, 1.4], "600 K": [1.5, 1.5, 1.5, 1.3], "900 K": [1.5, 1.5, 1.5, 1.3]}, "highest_power_factor_over_relaxation_time_1e10_W_per_m_K2_s": {"300 K": 6.6, "600 K": 12, "900 K": 14}, "doping_at_that_power_factor_per_cm3": {"300 K": 2e+20, "600 K": 3e+20, "900 K": 4e+20}, "seebeck_coefficient_at_that_power_factor_microvolt_per_K": {"300 K": 135, "600 K": 173, "900 K": 187}, "gap_of_these_bands_eV": 1.51}, "ground_state": {"method": "r²SCAN+rVV10", "program": "dft", "energy_above_hull_meV_per_atom": 0, "magnetic_order": "none"}, "notes_on_the_results": {"notes": ["The bands have a gap of 1.51 eV, against a gap of 1.59 eV without spin–orbit coupling. r²SCAN puts empty f bands too low and filled ones too high, so these results would be unreliable if the narrow f bands of La lay near a band edge, which this calculation doesn't tell.", "Within 0.3 eV of their top, the valence bands have maxima at a point near k = (0, 0, 0.1) (2 valleys, in one spin–orbit branch) and at Γ (one valley, 0.04 eV lower). Here k is in the reciprocal axes of the conventional cell. Valleys with a barrier of under 15 meV between them count as one. Where the coupling parts the spins, a valley that is named for a point may lie beside it. Where two bands cross, the interpolation can make the crossing look like a valley.", "The sums count the calculated bands' states within 1.2 eV of the band edges, with BoltzTraP2's limit on the Fermi function's argument (fd._FD_XMAX) set to 60. For the second set, our script finds the mean squared velocity at each energy in bins of 0.005 meV, on up to eight randomly shifted k-meshes.", "BoltzTraP2 interpolated the bands from 436 k-points that symmetry leaves distinct, and misses further points near the edges by about 2 meV. The crystal's lattice planes lie up to 9.3 Å apart, so each k-point near a band edge was put on a line of 16 across the zone, at right angles to those planes. As a check, the sums were repeated with lines of half as many, with other random shifts. That changes the given tables of Seebeck coefficients and conductivities by 4% or less, with a coefficient's size taken as at least 86 μV/K and at most 500. Any that it changes by over 5%, or doesn't give, is null, as is an axis's coefficient wherever its conductivity is. So is any mass or power factor that rests on one, or itself changes by over 10%, or whose best doping isn't settled.", "The undoped values hang on the gap, and the coefficient above all on the assumption that electrons and holes have the same relaxation time. At 900 K they hold only for a perfect crystal, since a real one's defects can outnumber so few carriers. At 300 and 600 K so few carriers cross the gap that they aren't given."]}, "run_times": {"this_property": ["r²SCAN single point, 2 runs (24 atoms): 25 s (36 k-points) and 38 s (96 k-points) on 4 vCPUs (Intel Xeon 6975P-C).", "r²SCAN single point with band energies, 2 runs (24 atoms, 36 k-points): 56 s (bands at 18 k-points) and 82 s (bands at 38 k-points) on 4 vCPUs (AMD EPYC 9R45).", "r²SCAN+SOC single point with band energies, 3 runs (24 atoms, 36 k-points): from 2.3 min (bands at 78 k-points) to 2.5 min (bands at 80 k-points) on 16 vCPUs, summing to 7.1 min.", "r²SCAN+SOC single point with band energies, 3 runs (24 atoms, 36 k-points, bands at 100 k-points): 8.3 to 46 min each on 16 vCPUs (Intel Xeon), summing to 71 min.", "BoltzTraP2, band interpolation and Boltzmann transport, 2 runs (24 atoms, 48 bands): 21 s (309 irreducible k-points) and 23 s (436 irreducible k-points) on 4 vCPUs (AMD EPYC).", "BoltzTraP2, band interpolation and search for valleys (24 atoms, 48 bands, 142 irreducible k-points): 2 s on 4 vCPUs (Intel Xeon).", "Together these used 21 vCPU-hours."]}}